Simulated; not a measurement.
{"formula": "Ba6AsP3", "space_group": "R3", "property": "spontaneous polarisation and its reversal", "method": {"name": "r²SCAN+rVV10, by the Berry phase along a path from a relaxed non-polar structure, at 0 K", "program": "The DFT code, with our own scripts for that structure, the path, the branch and the barrier", "known_error": "In our tests on 22 ferroelectric phases, the polarisation at 0 K was typically 28% from the one measured at finite temperature and usually too high, by half or more in all five with barriers under 5 meV per atom. At worst it was 6.6 times the measured one in SrBi₂Ta₂O₉ and 3.5 times in Sn₂P₂S₆, or 1.9 and 2.3 times other published values, which we took up only after seeing those misses. No measurement tests the barrier or the field."}, "notes": ["The polarisation by this route is the change from the reference, a non-polar structure halfway to the reversed crystal, on the one branch that the Berry phase follows over 7 points of a path from there to the crystal, which are interpolated and not relaxed. It is the charge that this route carries, and one that moves other atoms, or turns whole molecules, can give another size or the opposite sign.", "The reference was relaxed with its symmetry held, and is given with its own axes, origin and order of sites.", "The shifts of the crystal's sites run from the reference to the crystal, and are measured from the mean of the As atoms.", "The reference is the top of the path. Another route could be easier.", "The ideal field comes from the path's steepest slope of the energy against the polarisation, with the whole crystal turning over at once. Real crystals switch at far lower fields, by moving the walls between domains, if they don't break down first.", "Of three far references that were found, DFT was given only the two that a learned potential, PET-OMat, chose after relaxing each itself. No value here is the potential's.", "References were sought only in the crystal's primitive cell. An antipolar order that needs a larger cell wasn't tried, and could lie far lower, even below the crystal.", "Beside a near reference, a far one is taken for the top of the polar well only where a firm path with a low barrier leads to it."], "caution": "Some of these results are doubtful; see the notes after them.", "values": {"spontaneous_polarisation_μC_per_cm2": null, "switching_barrier_upper_bound_meV_per_atom": 90.6, "polar_well_depth_upper_bound_meV_per_atom": 90.6, "ideal_switching_field_upper_bound_MV_per_cm": 13.8, "polarisation_by_this_route_μC_per_cm2": 39.6, "its_components_along_the_axes_μC_per_cm2": {"c": 39.6}, "quanta_between_branches_μC_per_cm2": {"c": 82.7}, "shifts_along_the_polarisation_Å": {"Ba1": 1.22, "Ba2": 1.25, "As": 0.0, "P1": 0.79, "P2": -0.05, "P3": 0.8}, "reference_band_gap_eV": 1.07, "reference_energy_above_the_crystal_meV_per_atom": 90.6, "reference_structure": {"space_group": "R32", "cell": {"a": 8.428, "c": 19.673}, "sites": [["Ba", "9d", 0.3779, 0, 0], ["Ba", "9e", 0.6295, 0, 0.5], ["As", "3a", 0, 0, 0], ["P", "3b", 0, 0, 0.5], ["P", "6c", 0, 0, 0.2494]]}}, "structure": {"cell": {"a": 8.194, "c": 21.343}, "sites": [["Ba", "9b", 0.0035, 0.7058, 0], ["Ba", "9b", 0.0102, 0.2955, 0.5011], ["As", "3a", 0, 0, 0.1093], ["P", "3a", 0, 0, 0.396], ["P", "3a", 0, 0, 0.6068], ["P", "3a", 0, 0, 0.8975]], "relaxed_in": "r²SCAN+rVV10", "starting_structure": "a calculated one from the Alexandria database"}, "ground_state": {"method": "r²SCAN+rVV10", "program": "dft", "energy_above_hull_meV_per_atom": 70, "magnetic_order": "none"}, "notes_on_the_results": {"notes": ["The polarisation is given as this route's and not as the crystal's, since the crystal nearly has a centre of symmetry but for the order of its elements. The route takes ions to other sites, and the crystal's own distortion may give far less.", "The path has a gap at every point that was calculated.", "The search went on to far references, which take a large shear, or a shift of over 1.2 Å for some atom or 0.56 Å as a root mean square. Their paths' values are printed only for comparison, since a real crystal may well not switch by so long a route.", "A far one, in space group R-3, lies 32.4 meV per atom above the crystal. Its unrelaxed path's barrier is 157 meV per atom, and it carries 43.1 μC/cm².", "A far one, in space group P-1, lies 162 meV per atom above the crystal. It gives no polarisation, since it has no gap, or one under 0.15 eV, in r²SCAN+rVV10 (whose gaps are usually too narrow).", "The remaining notes are on the crystal's structure and ground state.", "At its size, the gap in r²SCAN+rVV10 is typically 20 to 40% too narrow, by our tests, and can be under half the real one."]}, "run_times": {"this_property": ["r²SCAN+rVV10 relaxation, 2 runs (10 atoms, 3×3×3 k-mesh): 10 s (2 steps) and 21 s (6 steps) on 4 vCPUs (AMD EPYC).", "r²SCAN+rVV10 relaxation, 7 runs (10 atoms): from 7 s (98 k-points, 2 steps) to 19 s (3×3×3 k-mesh, 11 steps) on 16 vCPUs (AMD EPYC), summing to 89 s.", "r²SCAN+rVV10 single point with band energies, 5 runs (10 atoms): from 8 s (3×3×3 k-mesh, bands at 35 k-points) to 14 s (75 k-points, bands at 239 k-points) on 16 vCPUs (AMD EPYC), summing to 55 s.", "r²SCAN+rVV10 single point with band energies, 2 runs (10 atoms): 15 s (4×4×4 k-mesh, bands at 10 k-points) and 18 s (3×3×3 k-mesh, bands at 19 k-points) on 4 vCPUs (AMD EPYC).", "r²SCAN+rVV10 single point with Berry-phase polarisation (10 atoms, 6×6×6 k-mesh): 34 s on 4 vCPUs (AMD EPYC).", "r²SCAN+rVV10 single point with Berry-phase polarisation, 15 runs (10 atoms, 6×6×6 k-mesh): 7 to 13 s each on 16 vCPUs (AMD EPYC), summing to 2.7 min.", "The learned potential PET-OMat, screening of polarisation-switching paths (10 atoms, 3 paths): 16 s on 4 vCPUs (AMD EPYC).", "Together these used 89 vCPU-minutes."]}}